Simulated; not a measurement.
{"formula": "U3Ta2NbC6", "space_group": "C2/m", "property": "Bader charges", "method": {"name": "r²SCAN, with Bader's analysis of the density", "program": "our DFT code", "known_error": "In our tests on over 100 crystals, our DFT code's and VASP's mean charges of an element differed by 0.01 e in the median, and by about 0.3 e at most, in perchlorates, where our DFT code's match a calculation with all the electrons."}, "notes": ["A Bader charge is not an oxidation state: in a salt it's usually smaller, and in an alloy it also counts how the atoms share the space.", "Our own script averages the atoms' charges, and gives any maximum of the density on a bond between two like atoms of a non-metal or metalloid to those atoms.", "Electrons between the atoms, as in an electride, count as an atom's unless the density has a maximum there.", "The values leave out spin–orbit coupling.", "The remaining notes are on the crystal's structure and ground state.", "A partly filled 5f shell has several states in r²SCAN, and a calculation can end in one that is up to 0.1 eV per atom above the lowest, with another gap and another ranking of the magnetic orders. In our tests, r²SCAN's volumes for metals with moments on uranium ran from 4% too small to 7% too large. In our tests against measurement, r²SCAN bound uranium's carbides too weakly, by 0.05 to 0.3 eV per atom, and most where they have least carbon.", "DFT can miss strong correlation in the 5f bands of uranium, so the real states at the Fermi level may be quite different.", "r²SCAN can give a metal moments that are too large, or that the real one lacks, and can choose the wrong order."], "caution": "The crystal's structure or ground state is in some doubt; see the notes after the results.", "structure": {"cell": {"a": 5.63, "b": 9.75, "c": 5.972, "beta": 108.32}, "sites": [["U", "2a", 0, 0, 0], ["U", "4g", 0, 0.3341, 0], ["Ta", "4h", 0, 0.1668, 0.5], ["Nb", "2d", 0, 0.5, 0.5], ["C", "4i", 0.2381, 0, 0.7219], ["C", "8j", 0.2422, 0.332, 0.7227]], "relaxed_in": "r²SCAN", "starting_structure": "a calculated one from the Alexandria database"}, "values": {"mean_charges_e": {"U": 1.7, "Ta": 2.0, "Nb": 1.83, "C": -1.82}, "mean_basin_volumes_Å3": {"U": 16.6, "Ta": 11.3, "Nb": 11.4, "C": 12.0}}, "ground_state": {"method": "r²SCAN", "program": "our DFT code", "energy_above_hull_meV_per_atom": 0, "magnetic_order": "antiferromagnetic"}, "notes_on_the_results": {"notes": ["The remaining notes are on the crystal's structure and ground state.", "The ground state's moments on uranium are the spins alone, without the orbital moments that spin–orbit coupling brings. The real moments on uranium, and their order, may be quite different, and in many such metals they vanish."]}, "run_times": {"this_property": ["Our DFT code, r²SCAN single point with Bader charges (24 atoms, 300 k-points, spin-polarised): 97 s on 16 vCPUs (AMD EPYC)."]}}